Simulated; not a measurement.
{"fragment": "COOH", "formula": "CHO2", "covered_by": "C2H5*, 8 in the cell, or 5.9 a nm²", "face": "Ru(10-15)", "about": "Part of a network of reactions for the thermal atomic layer deposition of Ru on itself. The slab was cut from the crystal at rev-vdW-DF2's lattice (a = 2.711, c = 4.276 Å), and is 7.2 Å thick, with its lowest 50% of atoms held. It has narrow (0001) terraces, between steps of both close-packed sorts. In rev-vdW-DF2's tests of this slab with Cl, CO and an adatom, a finer k-mesh than the energies' moved an energy of adsorption by up to 0.01 eV (0.6%), a wider cell (where the site was the same) by 0.01 eV (0.6%), and more held layers by 0.13 eV (7.0%), where the percentages are of those energies' mean size.", "method": "Plane-wave PAW DFT in our DFT code. rev-vdW-DF2 made the structures and vibrations, from starts that learned potentials proposed, and r²SCAN+rVV10, optB88-vdW and RPBE are single points on those structures. optB88-vdW is close kin to rev-vdW-DF2, so their agreement shows little. RPBE has no dispersion, so it binds large fragments too weakly, to the slab and to each other. A star marks what is adsorbed. Energies are electronic, with no zero-point energy unless they say so. PET-MAD ran with D3 dispersion. The slab is Ru80, with its lowest 40 atoms held, in a cell of 1.35 nm² by 25 Å, with a dipole correction. Its k-mesh is 2×2 shifted for structures and 3×3 for energies, which are extrapolated from a Gaussian smearing of 0.2 eV. Each energy had a search for lower electronic states. rev-vdW-DF2's also tested for a magnet, and the other methods have spin only where it found one. In a bond or a structure the slab's atoms are marked (s) and the layer's (l), and z is from the slab's highest atom under the layer alone. Atoms count as bonded within 1.22 times the sum of their covalent radii plus 0.1 Å, and hollows of different stacking aren't told apart. Wavenumbers are with the slab held still, so by the reduced mass the stretch of a bond to one of its atoms is too low, by up to about half where that atom is much the lighter. The layer is held still too, so the stretch of a heavy atom's bond to one of its light atoms can be several times too low. The layer's copies are spectators, and whatever the equation names is added to them. Every structure has that same count, which stay whole on the slab but are arranged anew, and its energy is taken against the layer alone, as its own search arranged it, which needn't be the lowest way. What is added can squeeze the spectators into the rest of a small cell, which can cost more than on a wide face at this coverage. Only a metal atom that is added, bare or in a complex, may bond to spectators, and not if one of its ligands is their like. Any other bond to one counts as another species, and so as another step. Whether such a layer would form, or last at a process's temperature, isn't tested here.", "the_layer_alone_in_rev-vdW-DF2": {"copies_by_their_bonds": {"C to 2 Ru; H to 1 Ru": 3, "C to 1 Ru": 2, "C to 3 Ru; H to 1 Ru (×2)": 1, "C to 2 Ru": 1, "C to 3 Ru": 1}}, "known_errors": ["Against 9 binding energies of H, O and small molecules on Ru, Rh and Ir, derived from measurements, the mean absolute error was 0.33 eV (29% of the mean size) in rev-vdW-DF2, 0.49 (43%) in r²SCAN+rVV10, 0.33 (29%) in optB88-vdW and 0.29 (25%) in RPBE. In rev-vdW-DF2, all of them were too strong. RPBE's error is mostly that of NH₃ and two alkanes, which it binds too weakly or not at all. In rev-vdW-DF2, 7 differences between them of over 0.2 eV (0.61 on average) were 25% off, and 100% had the right sign. So rev-vdW-DF2 missed our pass mark (0.2 eV and 25%, with differences under 50% off and 85% right in sign). Trends between faces are barely tested. No measured case had a halogen, a precursor or a large ligand, or was on Mo or a compound.", "That check is of clean faces. Among spectators only two values were checked, water's binding among O on Ru and CO's barrier to burning among O on Rh (with 0.44 of a layer, against the measured 0.5), and the mean absolute error was 0.18 eV (20% of the mean size) in rev-vdW-DF2, 0.33 (37%) in r²SCAN+rVV10, 0.18 (21%) in optB88-vdW and 0.27 (30%) in RPBE. These are too few for a pass.", "A lower arrangement may exist. A fragment that is no step's reactant has seldom had such a start.", "Of 161 random states and tops on covered faces, a search twice as long from another seed found one lower by over 0.1 eV for 29 (18%), by 1.12 eV at most, and only a higher one for 25. It found one for 1 of the 2 that had none.", "In 14 random cases with no spin in the narrower cells, VASP's r²SCAN+rVV10 gave the saddles' heights over their two ends within 0.008 eV of this program's on average (1.0% of their mean size), and 0.04 eV at worst."], "search": "The learned potential PET-MAD relaxed 64 starts, and then 32 changes to the lowest. Some were set aside, as a spectator broke up (2 starts); it broke up (1 start). Another learned potential relaxed the lowest again. DFT relaxed 5 of the proposed structures.", "reaction": "2 H2O(g) + CH4(g) → COOH* + 3.5 H2(g)", "its_energy_eV": {"covered": {"rev-vdW-DF2": 1.38, "r²SCAN+rVV10": 1.45, "optB88-vdW": 1.3, "RPBE": 2.78, "range": "1.48 eV, 86% of their mean size (0.15 eV without RPBE)", "signs": "agree"}, "clean": {"rev-vdW-DF2": 0.77, "r²SCAN+rVV10": 0.87, "optB88-vdW": 0.69, "RPBE": 1.49}}, "rise_from_the_clean_face_eV": {"rev-vdW-DF2": 0.61, "r²SCAN+rVV10": 0.59, "optB88-vdW": 0.61, "RPBE": 1.29, "range": "0.70 eV, 90% of their mean size (0.02 eV without RPBE)", "signs": "agree"}, "in_rev-vdW-DF2": {"bonded": "O to 2 Ru; C to 2 Ru", "bonded_on_the_clean_face": "O to 1 Ru; C to 1 Ru", "bonds_to_the_slab_Å": {"O1–Ru(s)": [2.19, 2.33], "C2–Ru(s)": [2.01, 2.48]}, "own_bonds_Å": {"O1–C2": 1.3, "C2–O3": 1.34, "O3–H4": 0.98}, "bader_charge_e": -0.53, "bader_charges_e": {"O1": -1.07, "C2": 1.07, "O3": -1.1, "H4": 0.58}, "work_function_eV": {"the_layer_alone": 3.86, "with_it": 3.98}, "wavenumbers_cm-1": "101 154 180 252 358 458 611 683 1076 1176 1321 3490", "to_the_nearest_spectators_Å": ["H4–H(l) 1.89", "O1–H(l) 2.36", "C2–H(l) 2.56"], "structure_Å": "O1 0.00 0.00 1.56; C2 1.09 0.52 1.07; O3 1.83 1.14 2.00; H4 2.64 1.47 1.56; Ru(s) -0.94 1.35 -0.10; Ru(s) -0.63 -1.29 -0.10; Ru(s) 1.39 0.24 -0.90; H(l) 4.26 2.41 1.81; H(l) -0.59 -1.67 3.13; H(l) 1.61 -1.55 2.49"}, "run_times": ["a search for a fragment's layers with the learned potential PET-MAD (178 atoms): 8,970 s on 16 vCPUs (AMD EPYC).", "anneals by molecular dynamics, and relaxations with a learned potential, and not DFT (136 atoms): 132 s on one shared H100.", "relaxations with a learned potential, and not DFT, 2 runs (136 to 140 atoms): 1 to 3 s each on one shared H100.", "rev-vdW-DF2 relaxation of a slab in our DFT code, 10 runs (136 to 140 atoms): 228 to 508 s each on 16 vCPUs (AMD EPYC, Intel Xeon).", "rev-vdW-DF2 single point on a slab in our DFT code, with a search for lower electronic states, 3 runs (136 to 140 atoms): 41 to 841 s each on 16 vCPUs (AMD EPYC, Intel Xeon).", "a search for a fragment's poses with the learned potential PET-MAD (84 atoms): 868 s on 16 vCPUs (Intel Xeon).", "a search for a fragment's poses among spectators with the learned potential PET-MAD (140 atoms): 1,064 s on 16 vCPUs (Intel Xeon).", "r²SCAN+rVV10 single point on a slab in our DFT code, with a search for lower electronic states, 2 runs (136 to 140 atoms): 219 to 290 s each on 16 vCPUs (AMD EPYC).", "optB88-vdW single point on a slab in our DFT code, with a search for lower electronic states, 2 runs (136 to 140 atoms): 66 to 78 s each on 16 vCPUs (AMD EPYC).", "RPBE single point on a slab in our DFT code, with a search for lower electronic states, 2 runs (136 to 140 atoms): 96 to 221 s each on 16 vCPUs (AMD EPYC, Intel Xeon).", "rev-vdW-DF2 force constants of an adsorbate by finite differences in our DFT code (140 atoms): 846 s on 16 vCPUs (Intel Xeon)."]}